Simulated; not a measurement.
{"formula": "Rh2AgSn4", "space_group": "R-3m", "property": "Mössbauer parameters", "of": {"nucleus": "119Sn"}, "method": {"name": "r²SCAN", "program": "dft", "known_error": "In our tests its isomer shifts missed 27 measured ones by 0.12 mm/s on average, and its splittings were typically a quarter off, and too large for tin(II)."}, "notes": ["The parameters are for atoms at rest. Velocities are for the γ ray of 23.87 keV. The splitting has the sign of eQVzz, for the excited level's tabulated quadrupole moment Q of −132 mb (Stone, IAEA, INDC(NDS)-0833, 2021). A site's number counts its element's sites in the structure's order.", "The isomer shift is against CaSnO₃ or SnO₂, from the density at the nucleus by a straight line that is fitted to the measured shifts of 27 sites. How well it ranks similar crystals hasn't been tested.", "Spin–orbit coupling is left out, which can move the gradients at and beside Sn. In our tests it moved some heavy elements' by next to nothing, and Bi's in Bi₂Se₃ by over half."], "values": {"sites": {"Sn1": {"isomer_shift_mm_per_s": 1.73, "quadrupole_splitting_mm_per_s": -0.06, "Vzz_1e21_V_per_m2": 0.72, "asymmetry": 0, "Vzz_axis": "along c (towards a neighbouring Rh)"}, "Sn2": {"isomer_shift_mm_per_s": 2.04, "quadrupole_splitting_mm_per_s": -1.18, "Vzz_1e21_V_per_m2": 14.2, "asymmetry": 0, "Vzz_axis": "along c"}}, "mean_isomer_shift_mm_per_s": 1.89}, "structure": {"cell": {"a": 4.28, "c": 28.076}, "sites": [["Rh", "6c", 0, 0, 0.0989], ["Ag", "3a", 0, 0, 0], ["Sn", "6c", 0, 0, 0.1984], ["Sn", "6c", 0, 0, 0.3905]], "relaxed_in": "r²SCAN", "starting_structure": "a calculated one from the Alexandria database"}, "ground_state": {"method": "r²SCAN", "program": "dft", "energy_above_hull_meV_per_atom": 59, "magnetic_order": "none"}, "notes_on_the_results": {"notes": ["By Löwdin's projections, Sn1's valence shell holds 1.35 s and 2.52 p electrons, of which the p orbital along the axis of Vzz holds 0.85 electrons, and the two across it 0.84 each on average; Sn2's valence shell holds 1.54 s and 2.62 p electrons, of which the p orbital along the axis of Vzz holds 0.79 electrons, and the two across it 0.91 each on average. These counts move charge from anions to cations, so they compare only between sites with like neighbours, and to about 0.03 electron. In our tests an imbalance of under 0.2 electron followed the gradient poorly. In a few test crystals an s electron was worth about +3.6 mm/s of shift, and a p electron −0.4."]}, "run_times": {"this_property": ["r²SCAN single point with electric field gradients (7 atoms, 3,200 k-points): 12 s on 16 vCPUs (AMD EPYC).", "r²SCAN single point with electric field gradients (7 atoms, 1,350 k-points): 25 s on 4 vCPUs (AMD EPYC).", "r²SCAN single point (7 atoms, 722 k-points): 21 s on 4 vCPUs (AMD EPYC).", "Together these used 6.3 vCPU-minutes."]}}